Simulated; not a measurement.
{"formula": "NbW2Cr", "space_group": "F-43m", "property": "relaxed structure and formation energy", "method": {"name": "r²SCAN", "program": "our DFT code", "known_error": "On alloys and other crystals with few anions or none in our tests, it missed measured formation enthalpies by 0.05 eV per atom and volumes by 1.5% on average. Its competing phases and elements may have used any of our builds. Put on one zero, their energies agreed within 0.13 meV per atom in nine of ten, but about one magnetic run in fifty ended in another state."}, "notes": ["A learned potential took the relaxation's first steps, and DFT finished it. No distortion of lower symmetry was looked for, except any that an order of spins or orbitals brings, so the crystal may be unstable against one.", "The values with spin–orbit coupling rest on a further run, with no atom moved. All the others leave it out. In our tests on six compounds, our DFT code and VASP differed by 0.01 eV per atom on average in the coupling's effect on the formation energy.", "The hull is built from a list of measured and predicted phases of these elements, in the same method. Most of those were relaxed by a learned potential and then loosely by DFT, which in a few left the potential's cell as it was.", "In our tests the cohesive energies of 22 transition metals missed by 0.4 eV per atom on average, and a compound carries its elements' errors in proportion.", "The states at the Fermi level are averaged over about 0.1 eV.", "A label such as W1 counts that element's sites, in the structure's order.", "The formation energy is relative to bcc Nb, bcc W and antiferromagnetic bcc Cr.", "Our list of phases has no other structure of this formula, so none was compared.", "r²SCAN puts the magnetic metals Cr, Fe and Co too low in energy beside many of their compounds, so one that has been made can seem unstable, most of all where that element is among its competing phases. In our tests, the formation energies of CoSb, Co₂P, Zr₂Co, HfCo₂, FeGe, FeSi and Cr₃Si lay about 0.1 to 0.2 eV per atom above measured ones, but those of Pt's alloys with Cr or Fe (CrPt₃, FePt, FePt₃ and Fe₃Pt) lay about as far below."], "structure": {"cell": {"a": 6.258}, "sites": [["Nb", "4a", 0, 0, 0], ["W", "4b", 0.5, 0.5, 0.5], ["W", "4c", 0.25, 0.25, 0.25], ["Cr", "4d", 0.75, 0.75, 0.75]], "relaxed_in": "r²SCAN", "before_relaxation": {"source": "a calculated one from the Open Quantum Materials Database", "space_group": "F-43m", "cell": {"a": 6.283}, "sites": [["Nb", "4a", 0, 0, 0], ["W", "4b", 0.5, 0.5, 0.5], ["W", "4c", 0.25, 0.25, 0.25], ["Cr", "4d", 0.75, 0.75, 0.75]]}}, "values": {"formation_energy_eV_per_atom": 0.084, "energy_above_hull_meV_per_atom": 129, "cohesive_energy_eV_per_atom": 6.38, "band_gap_eV": 0.0, "states_at_fermi_level_per_eV_per_atom": 0.53, "unenhanced_sommerfeld_coefficient_mJ_per_K2_per_mol_of_atoms": 1.25, "density_g_per_cm3": 13.89, "volume_Å3_per_atom": 15.32, "magnetic_order": "none", "list_of_orders": [{"order": "parallel spins (0.3 μB on Cr)", "energy_meV_per_magnetic_atom": -1.8}, {"order": "no moments", "energy_meV_per_magnetic_atom": 0}], "formation_energy_with_spin_orbit_eV_per_atom": 0.095, "band_gap_with_spin_orbit_eV": 0.0, "states_at_fermi_level_with_spin_orbit_per_eV_per_atom": 0.53, "dimensions_of_bonding": 3, "is_polar": false, "nearest_neighbours_Å": {"Nb–W": 2.71, "W–Cr": 2.71, "W–W": 2.71}, "neighbours": {"Nb": "10 W (4 at 2.71 and 6 at 3.13 Å) and 4 Cr at 2.71 Å", "W1": "4 W at 2.71 Å, 4 Cr at 2.71 Å and 6 Nb at 3.13 Å", "W2": "4 W at 2.71 Å, 4 Nb at 2.71 Å and 6 Cr at 3.13 Å", "Cr": "10 W (4 at 2.71 and 6 at 3.13 Å) and 4 Nb at 2.71 Å"}, "lowest_mixture_of_other_formulas": [{"formula": "NbW3", "space_group": "Fm-3m", "share_of_atoms": 0.5, "formation_energy_eV_per_atom": -0.062, "structure_is_by_analogy": true}, {"formula": "NbW", "space_group": "Fd-3m", "share_of_atoms": 0.25, "formation_energy_eV_per_atom": -0.058, "structure_is_from": "OQMD"}, {"formula": "Cr", "share_of_atoms": 0.25}], "energy_above_that_mixture_meV_per_atom": 129}, "notes_on_the_results": {"notes": ["No state is clearly lower than this one, of those found from five collinear starts. The list's distances and energies, per Cr, are from rougher runs with fewer k-points, on the structure relaxed from parallel spins. With the two compared states relaxed and with the full k-points, the lowest of them lies 0.9 meV per Cr below this state, which is too little to count."]}, "run_times": {"relaxation_and_ground_state": ["The learned potential PET-OMat, first guess at the structure, which DFT may not use (4 atoms): 11 s on 4 vCPUs (AMD EPYC).", "Our DFT code, r²SCAN single point, 12 runs: from 5 s (4 atoms, 5×5×5 k-mesh, spin-polarised) to 67 s (8 atoms, 720 k-points, spin-polarised) on 4 vCPUs (AMD EPYC), summing to 4.5 min.", "Our DFT code, r²SCAN single point (8 atoms, 1,728 k-points, spin-polarised): 2.0 min on 16 vCPUs (AMD EPYC).", "Our DFT code, r²SCAN relaxation, 5 runs (4 atoms): from 14 s (3,456 k-points, 4 steps) to 16 s (9×9×9 k-mesh, spin-polarised, 5 steps) on 4 vCPUs (AMD EPYC), summing to 75 s.", "Our DFT code, r²SCAN relaxation, 10 runs: from 8 s (4 atoms, 15×15×15 k-mesh, spin-polarised, 5 steps) to 19 s (8 atoms, 256 k-points, spin-polarised, 6 steps) on 16 vCPUs (AMD EPYC), summing to 2.1 min.", "Our DFT code, r²SCAN single point (4 atoms, 8×8×8 k-mesh, spin-polarised, light settings): 10 s on 4 vCPUs (AMD EPYC).", "Our DFT code, r²SCAN single point with band energies (4 atoms, 9×9×9 k-mesh, bands at 132 k-points): 10 s on 4 vCPUs (AMD EPYC).", "Our DFT code, r²SCAN single point with density of states (4 atoms, 13×13×13 k-mesh): 11 s on 4 vCPUs (AMD EPYC).", "Our DFT code, r²SCAN+SOC single point with density of states (4 atoms, 13×13×13 k-mesh): 13 s on 16 vCPUs (AMD EPYC).", "Together these used 96 vCPU-minutes."]}}